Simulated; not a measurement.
{"formula": "RbSb", "space_group": "P2_12_12_1", "property": "relaxed structure and ground state", "method": {"name": "r²SCAN+D3", "program": "dft", "in_general": "The crystal is relaxed with density functional theory in a plane-wave PAW code, using r²SCAN+D3, with spin. That is r²SCAN, a meta-GGA functional, with the D3(BJ) correction for dispersion forces. DFT starts from a learned potential's guess (PET-MAD or PET-OMat) where that lies near the starting structure, and from the starting structure too where the guess goes far. A few collinear magnetic orders are tried wherever a moment survives, and the relaxation keeps the starting symmetry unless such an order lowers it. All this is at 0 K, for perfectly ordered crystals, without zero-point energy, spin–orbit coupling or a Hubbard U. D3 adds an attraction between pairs of atoms, whose strength goes by their elements and their numbers of neighbours. It is used with Becke–Johnson damping and without its three-body term. D4 has one, but its pair terms differ too, since they depend on charges and have other fitted numbers. In the binding between layers, chains or molecules, that difference outweighed the triples in about half of 38 crystals that we compared. For some elements the pairs' strength can change abruptly with the number of neighbours, which put steps of up to 75 meV per atom in the energies of their measured crystals as we scaled the cells. Such steps turned up with Cr, Mn, Fe, Co, Ni, Ge, Mo, Tc, Ru, Pd, In, Sn, W, Re, Tl and Pb, though seldom with some of them."}, "structure": {"cell": {"a": 7.189, "b": 7.294, "c": 12.775}, "sites": [["Rb", "4a", 0.0916, 0.1014, 0.4178], ["Rb", "4a", 0.175, 0.3388, 0.7844], ["Sb", "4a", 0.0895, 0.554, 0.533], ["Sb", "4a", 0.1764, 0.1699, 0.1213]], "relaxed_in": "r²SCAN+D3", "starting_structure": "a measured one from the Crystallography Open Database", "before_relaxation": {"space_group": "P2_12_12_1", "cell": {"a": 7.197, "b": 7.315, "c": 12.815}, "sites": [["Rb", "4a", 0.0926, 0.1028, 0.4169], ["Rb", "4a", 0.1744, 0.3443, 0.7866], ["Sb", "4a", 0.0897, 0.5551, 0.5341], ["Sb", "4a", 0.174, 0.1701, 0.1194]]}}, "values": {"volume_Å3_per_atom": 41.87, "density_g_per_cm3": 4.11, "formation_energy_eV_per_atom": -0.572, "band_gap_eV": 0.86, "least_direct_gap_eV": 0.86, "magnetic_order": "none"}, "measured": ["Measured at an unlisted temperature: a = 7.197 Å, b = 7.315 Å and c = 12.815 Å (Zeitschrift für Naturforschung B 34, 1678, 1979; COD 7221396). The relaxed volume is 0.7% smaller. In the measured cell, the relaxed fractional coordinates put every atom within 0.05 Å of its measured place."], "notes_on_the_results": {"notes": ["Relaxed RbSb: space group P2_12_12_1, 16 atoms in the primitive cell, 41.87 Å³ per atom, 4.11 g/cm³", "Neighbours: Rb1 has 6 Sb at 3.61 to 3.87 Å and 2 Rb at 3.98 and 4.00 Å [1 more Sb at 4.26 Å]. Rb2 has 8 Sb (5 at 3.63 to 3.80 and 3 at 4.28 to 4.48 Å) and 4 Rb (1 at 3.98, 1 at 4.00 and 2 at 4.52 Å). Sb1 has 2 Sb at 2.86 and 2.87 Å (117° apart) and 6 Rb at 3.61 to 3.84 Å [1 more Rb at 4.26 Å]. Sb2 has 2 Sb at 2.86 and 2.87 Å (109° apart) and 9 Rb at 3.67 to 4.60 Å.", "Formation energy: −0.572 eV per atom, from bcc Rb (space group Im-3m) and rhombohedral Sb (space group R-3m).", "Magnetism: no moments survive from a start with parallel spins.", "Band gap (r²SCAN+D3): 0.86 eV, direct, at Γ."]}, "run_times": {"this_calculation": ["r²SCAN+D3 single point (16 atoms, 18 k-points, spin-polarised): 84 s on 4 vCPUs (Intel Xeon).", "r²SCAN+D3 relaxation, 2 runs (16 atoms): 12 s (72 k-points, 2 steps) and 15 s (36 k-points, 6 steps) on 16 vCPUs (AMD EPYC).", "r²SCAN+D3 single point with band energies (16 atoms, 36 k-points, bands at 72 k-points): 21 s on 16 vCPUs (AMD EPYC).", "r²SCAN+D3 single point with band energies (16 atoms, 36 k-points, bands at 4 k-points): 38 s on 4 vCPUs (Intel Xeon).", "s-dftd3, D3 dispersion energies at several volumes (16 atoms): 1 s on 4 vCPUs (Intel Xeon).", "Together these used 21 vCPU-minutes."]}}